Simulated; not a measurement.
{"formula": "C9H9NO2S", "space_group": "P-1", "property": "effective masses", "method": {"name": "r²SCAN+rVV10 without spin–orbit coupling or phonons, as the bare bands' conductivity masses, averaged over each edge's carriers at 300 K", "program": "The DFT code and BoltzTraP2 26.3.1"}, "notes": ["A carrier's mass is the harmonic mean over directions.", "The distance to the next band is the least at one k-point, among the states within 0.1 eV of the edge.", "Values are capped at 50 mₑ. A heavier mass is only rough, and the interpolation's noise can make it far too light.", "Coordinates of k are in the reciprocal axes of the conventional cell.", "The remaining notes are on the crystal's structure and ground state.", "In a crystal of molecules, the gap in r²SCAN+rVV10 was typically 35 to 45% narrower than by G₀W₀ in our tests."], "values": {"electron_mass_mₑ": 5.1, "electron_masses_by_direction_mₑ": {"at 4° from a": 2.0, "at 2° from c": 13, "at 2° from the normal to the ac plane": "over 50"}, "electron_density_of_states_mass_mₑ": 8.5, "effective_density_of_conduction_states_at_300_K_per_cm3": 6.2e+20, "conduction_bottom_at": "zone-boundary point k = (0.5, 0.5, 0)", "distance_to_the_next_conduction_band_eV": 0.02, "hole_mass_mₑ": 4.5, "hole_masses_by_direction_mₑ": {"at 2° from a": 1.6, "at 6° from c": 34, "at 2° from the normal to the ac plane": "over 50"}, "hole_density_of_states_mass_mₑ": 7.0, "effective_density_of_valence_states_at_300_K_per_cm3": 4.7e+20, "valence_top_at": "zone-boundary point k = (0.5, 0.5, 0)", "distance_to_the_next_valence_band_eV": 0.03}, "structure": {"cell": {"a": 5.435, "b": 8.09, "c": 10.355, "alpha": 79.96, "beta": 85.8, "gamma": 74.44}, "sites": [["C", "2i", 0.0216, 0.1238, 0.215], ["C", "2i", 0.0325, 0.8392, 0.1686], ["C", "2i", 0.1377, 0.9809, 0.1546], ["C", "2i", 0.1559, 0.6801, 0.1059], ["C", "2i", 0.1929, 0.1583, 0.7568], ["C", "2i", 0.1873, 0.7185, 0.4945], ["C", "2i", 0.2027, 0.8761, 0.7114], ["C", "2i", 0.3108, 0.0159, 0.6966], ["C", "2i", 0.3883, 0.6924, 0.0315], ["H", "2i", -0.0116, 0.7229, 0.5215], ["H", "2i", 0.0206, 0.6585, 0.0411], ["H", "2i", 0.1044, 0.2334, 0.2029], ["H", "2i", 0.2045, 0.838, 0.4317], ["H", "2i", 0.2026, 0.5635, 0.1809], ["H", "2i", 0.2739, 0.2689, 0.7454], ["H", "2i", 0.274, 0.6058, 0.4467], ["H", "2i", 0.311, 0.982, 0.096], ["H", "2i", 0.4866, 0.0116, 0.6394], ["O", "2i", 0.3161, 0.5385, 0.725], ["O", "2i", 0.3839, 0.3018, 0.3965], ["N", "2i", 0.4272, 0.2933, 0.0267], ["S", "2i", 0.3553, 0.6914, 0.6393]], "relaxed_in": "r²SCAN+rVV10", "starting_structure": "a measured one from the Crystallography Open Database"}, "ground_state": {"method": "r²SCAN+rVV10", "program": "dft", "energy_above_hull_meV_per_atom": 246, "magnetic_order": "none"}, "notes_on_the_results": {"notes": ["Electrons, whose edge lies at the zone-boundary point k = (0.5, 0.5, 0): 2.00 mₑ at 4° from a, 12.9 at 2° from c and 98 at 2° from the normal to the ac plane, with a harmonic mean of 5.10. Their density-of-states mass, with all bands and valleys, is 8.49 mₑ. At the edge's own wavevector, the next band lies 0.15 eV higher. Among the states within 0.1 eV of the edge, that vertical distance falls to about 0.02 eV.", "Holes, whose edge lies at the zone-boundary point k = (0.5, 0.5, 0): 1.58 mₑ at 2° from a, 33.8 at 6° from c and 180 at 2° from the normal to the ac plane, with a harmonic mean of 4.48. Their density-of-states mass, with all bands and valleys, is 7.01 mₑ. At the edge's own wavevector, the next band lies 0.14 eV lower. Among the states within 0.1 eV of the edge, that vertical distance falls to about 0.03 eV.", "The remaining notes are on the crystal's structure and ground state.", "Its volume ends 7% smaller than in the measured structure from which it began. The calculation leaves out thermal and zero-point expansion."], "on_the_method": {"known_error": "We have no test on crystals of molecules or on bands as narrow as its electrons' and holes', whose masses depend strongly on the functional, and whose real carriers often hop as small polarons."}}, "run_times": {"this_property": ["r²SCAN+rVV10 single point with band energies, 6 runs (44 atoms, 24 k-points): from 6 s (bands at 1 k-point) to 27 s (bands at 320 k-points) on 16 vCPUs, summing to 1.9 min.", "BoltzTraP2, band interpolation and Boltzmann transport (44 atoms, 7 bands, 578 irreducible k-points): 6 s on 4 vCPUs (Intel Xeon).", "Together these used 30 vCPU-minutes."]}}